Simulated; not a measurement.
{"formula": "Tl5Te2Br", "space_group": "I4/mcm", "property": "refractive index and optical absorption", "method": {"name": "r²SCAN+rVV10 by independent particles, moved to HSE06's gap, without excitons, local fields, phonons or spin–orbit coupling", "program": "dft", "known_error": "In our test on PbTe, whose gap spin–orbit coupling nearly closes, this method falsely made it a solar cell of 28% efficiency."}, "notes": ["If p, d or f levels of Tl and Te form a band edge, spin–orbit coupling mixes them, which can brighten a weak or forbidden transition, though not one that parity forbids, and can shrink the spread between polarisations.", "The onsets share the error of HSE06's gap. In our tests on ten halides of Tl or Pb, HSE06 without spin–orbit coupling missed the measured gap by 0.3 eV on average, either way.", "In our tests on five halides of Tl or Pb, HSE06's gap with the coupling was 0.4 to 1.0 eV narrower than the measured one.", "The remaining notes are on the crystal's structure and ground state.", "The ground state's two gaps alone don't show whether spin–orbit coupling has inverted the bands.", "With spin–orbit coupling a gap in r²SCAN+rVV10 is usually too narrow, unless the bands are inverted, so it needn't be nearer the real one than the gap without."], "caution": "Some of these results are doubtful; see the notes after them.", "structure": {"cell": {"a": 9.011, "c": 12.923}, "sites": [["Tl", "4c", 0, 0, 0], ["Tl", "16l", 0.1474, 0.6474, 0.1542], ["Te", "8h", 0.3437, 0.8437, 0], ["Br", "4a", 0, 0, 0.25]], "relaxed_in": "r²SCAN+rVV10", "starting_structure": "a calculated one from the Materials Project"}, "values": {"refractive_index_at_long_wavelengths": 3.62, "electronic_permittivity": 13.1, "refractive_index_at_589_nm": 4.87, "refractive_index_at_589_nm_by_polarisation": {"across c": 4.88, "along c": 4.85}, "birefringence_at_long_wavelengths": 0.007, "birefringence_at_589_nm": 0.029, "abbe_number": null, "onset_of_direct_absorption_at_1_per_μm_eV": 1.25, "onset_above_band_gap_eV": 0.94, "onset_of_direct_absorption_at_10_per_μm_eV": 1.77, "direct_absorption_at_589_nm_per_μm": 19, "efficiency_of_an_ideal_solar_cell_0.5_μm_thick_by_direct_absorption_percent": 3.1}, "ground_state": {"method": "r²SCAN+rVV10", "program": "dft", "energy_above_hull_meV_per_atom": 0, "magnetic_order": "none"}, "notes_on_the_results": {"notes": ["Spin–orbit coupling takes much of HSE06's gap, so this spectrum, which lacks it, may be far from the real one.", "Every transition is moved up by 0.10 eV, which makes the least direct gap 0.32 eV, as in HSE06. That is also its band gap.", "The transition across r²SCAN+rVV10's least direct gap, at Γ, is forbidden or nearly so: its Kane energy 2|p|²/m is under 0.01 eV. The first transition at that point whose mean Kane energy is 1 eV or more lies 0.80 eV higher.", "Direct absorption that is under 1 per μm, but can still matter in a thick piece, begins at the least direct gap of 0.32 eV.", "Some polarisation reaches 1 per μm at 1.11 eV, and at 1.28 eV all of them do, a spread of 0.17 eV. By axis, it is first reached at 1.28 eV across c and 1.11 eV along c.", "Up to 7 eV, the mean ε₂, smoothed by 0.1 eV, has a peak of 22 at 2.9 eV.", "Light of 589 nm lies above the direct gap, so the index there is the real part of a complex one, which we haven't tested and which can change fast with the wavelength. The mean index doesn't rise from 656 nm to 486, where it is 4.64 and 4.60, so it has no Abbe number.", "Sunlight (AM1.5G) offers 68.7 mA/cm² above the band gap of 0.32 eV, of which a film 500 nm thick on a mirror, with no reflection at its front, absorbs 41.4. With only the radiative loss of a perfect absorber with that gap, a film's efficiency would be 3.1%.", "Spin–orbit coupling, which is left out, narrows the least direct gap by 0.18 eV, and may move the onsets by as much. A solar cell's efficiency could be far from this one.", "Spin–orbit coupling may invert these bands, which would make this spectrum's edge false.", "The remaining notes are on the crystal's structure and ground state.", "In r²SCAN+rVV10, a gap as narrow as this crystal's is often half the real one, or less."]}, "run_times": {"this_property": ["HSE06 single point with band energies, 3 runs (16 atoms, 3×3×3 k-mesh): from 46 s (bands at 2 k-points) to 51 s (bands at 3 k-points) on 16 vCPUs (AMD EPYC), summing to 2.5 min.", "r²SCAN+rVV10 single point with independent-particle optics, 2 runs (16 atoms, 75 k-points): 37 s (1 k-point for the optics, 22 empty bands) and 13 min (91 empty bands, k·p interpolation between the k-points) on 4 vCPUs (AMD EPYC).", "Together these used 95 vCPU-minutes."]}}